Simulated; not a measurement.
{"formula": "Rb3K(SeO3)2", "space_group": "P-3m1", "property": "effective masses", "method": {"name": "r²SCAN without spin–orbit coupling or phonons, as the bare bands' conductivity masses, averaged over each edge's carriers at 300 K", "program": "The DFT code and BoltzTraP2 26.3.1", "known_error": "We have no test on bands as narrow as its holes', whose masses depend strongly on the functional, and whose real carriers often hop as small polarons, while in our tests the electrons' masses of 12 semiconductors were 8% off HSE06's."}, "notes": ["A carrier's mass is the harmonic mean over directions.", "The distance to the next band is the least at one k-point, among the states within 0.1 eV of the edge.", "A density-of-states mass gives the effective density of states at 300 K, and can lie under the conductivity mass where a band isn't parabolic.", "The remaining notes are on the crystal's structure and ground state.", "The gap in r²SCAN is typically 20 to 30% too narrow, by our tests."], "structure": {"cell": {"a": 6.249, "c": 7.385}, "sites": [["Rb", "1a", 0, 0, 0], ["Rb", "2d", "1/3", "2/3", 0.3508], ["K", "1b", 0, 0, 0.5], ["Se", "2d", "1/3", "2/3", 0.8201], ["O", "6i", 0.1918, 0.8082, 0.7222]], "relaxed_in": "r²SCAN", "starting_structure": "a calculated one from the Open Quantum Materials Database"}, "values": {"electron_mass_mₑ": 1.8, "electron_masses_by_direction_mₑ": {"in the ab plane": 1.6, "along c": 2.2}, "electron_density_of_states_mass_mₑ": 2.6, "effective_density_of_conduction_states_at_300_K_per_cm3": 1e+20, "conduction_bottom_at": "K", "distance_to_the_next_conduction_band_eV": 0.49, "hole_mass_mₑ": 7.3, "hole_masses_by_direction_mₑ": {"in the ab plane": 8.6, "along c": 5.6}, "hole_density_of_states_mass_mₑ": 6.1, "effective_density_of_valence_states_at_300_K_per_cm3": 3.8e+20, "valence_top_at": "A", "distance_to_the_next_valence_band_eV": 0.02}, "ground_state": {"method": "r²SCAN", "program": "dft", "energy_above_hull_meV_per_atom": 0, "magnetic_order": "none"}, "run_times": {"this_property": ["r²SCAN single point with band energies (12 atoms, 36 k-points, bands at 38 k-points): 15 s on 4 vCPUs (Intel Xeon).", "r²SCAN single point with band energies, 4 runs (12 atoms, 36 k-points): from 5 s (bands at 86 k-points) to 31 s (bands at 320 k-points) on 16 vCPUs, summing to 70 s.", "BoltzTraP2, band interpolation and Boltzmann transport (12 atoms, 6 bands, 312 irreducible k-points): 5 s on 4 vCPUs (AMD EPYC).", "Together these used 20 vCPU-minutes."]}}